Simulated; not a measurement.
{"formula": "C18H15Cl3PSb", "space_group": "P-1", "property": "relaxed structure and formation energy", "method": {"name": "r²SCAN+rVV10", "program": "dft", "known_error": "On molecular and organic crystals with hydrogen in our tests, none with a Hubbard U, it put 14 formation energies 0.1 eV per atom below their measured enthalpies, and made volumes 5% too small, on average. Its competing phases and elements may have used any of our builds. Put on one zero, their energies agreed within 0.13 meV per atom in nine of ten, but about one magnetic run in fifty ended in another state."}, "notes": ["The values with spin–orbit coupling rest on a further run, with no atom moved. All the others leave it out.", "The hull is built from a list of measured and predicted phases of these elements, in the same method. Most of those were relaxed by a learned potential and then loosely by DFT, which in a few left the potential's cell as it was.", "The formation energy leaves out zero-point energy, which matters with so much hydrogen.", "The cohesive energy is relative to free atoms, and not to free molecules.", "An organic compound can lie far above the hull and still keep, since its bonds change only over high barriers.", "The groups are judged by their atoms' distances, and leave out bonds to metals.", "A label such as C1 counts that element's sites, in the structure's order.", "Our list of phases has no other structure of this formula, so none was compared.", "In a crystal of molecules, the gap in r²SCAN+rVV10 was typically 35 to 45% narrower than by G₀W₀ in our tests."], "values": {"formation_energy_eV_per_atom": -0.103, "energy_above_hull_meV_per_atom": 150, "cohesive_energy_eV_per_atom": 4.95, "band_gap_eV": 3.07, "gap_is_direct": false, "least_direct_gap_eV": 3.14, "density_g_per_cm3": 1.79, "volume_Å3_per_atom": 11.95, "magnetic_order": "none", "formation_energy_with_spin_orbit_eV_per_atom": -0.102, "band_gap_with_spin_orbit_eV": 3.03, "least_direct_gap_with_spin_orbit_eV": 3.1, "covalent_groups_of_non_metals_per_formula_unit": {"C18H15P": 1}, "dimensions_of_bonding": 0, "is_polar": false, "nearest_neighbours_Å": {"C–H": 1.08, "C–C": 1.39, "C–P": 1.8, "Sb–Cl": 2.39, "H–Cl": 2.61}, "neighbours": {"C1, C2, C3, C4, C5, C6, C7, C8, C9, C10, C11, C12, C15, C16 and C18": "1 H at 1.08 to 1.09 Å and 2 C at 1.39 to 1.40 Å (C–C–C 120°)", "C13, C14 and C17": "2 C at 1.40 Å (120° apart) and 1 P at 1.80 Å", "Sb": "4 Cl (1 at 2.39, 1 at 2.44 and 2 at 2.83 Å, the nearest two 92° apart) and 1 P at 2.74 Å", "P": "3 C at 1.80 Å and 1 Sb at 2.74 Å", "H1, H2, H3, H4, H5, H6, H7, H8, H9, H10, H11, H12, H13, H14 and H15": "1 C at 1.08 to 1.09 Å", "Cl1 and Cl2": "1 Sb at 2.39 to 2.44 Å", "Cl3": "1 H at 2.61 Å (bonded to another atom) and 2 Sb at 2.83 Å (Sb–Cl–Sb 91°)"}, "lowest_mixture_of_other_formulas": [{"formula": "C4H12PCl", "space_group": "P6_3mc", "share_of_atoms": 0.474, "formation_energy_eV_per_atom": -0.318, "structure_is_by_analogy": true}, {"formula": "C", "share_of_atoms": 0.349}, {"formula": "CH4", "space_group": "I-43m", "share_of_atoms": 0.099, "formation_energy_eV_per_atom": -0.258, "structure_is_from": "the Materials Project"}, {"formula": "SbCl3", "space_group": "Pnma", "share_of_atoms": 0.07, "formation_energy_eV_per_atom": -1.099, "structure_is_from": "the Materials Project"}, {"formula": "Sb", "share_of_atoms": 0.009}], "energy_above_that_mixture_meV_per_atom": 150}, "structure": {"cell": {"a": 10.47, "b": 10.482, "c": 10.518, "alpha": 92.91, "beta": 115.64, "gamma": 114.56}, "sites": [["C", "2i", 0.0449, 0.1544, 0.1134], ["C", "2i", 0.0949, 0.2076, 0.6358], ["C", "2i", 0.1112, 0.2084, 0.0255], ["C", "2i", 0.146, 0.1684, 0.2591], ["C", "2i", 0.1616, 0.3565, 0.6497], ["C", "2i", 0.1696, 0.5526, 0.2607], ["C", "2i", 0.1897, 0.1398, 0.6597], ["C", "2i", 0.196, 0.6904, 0.2441], ["C", "2i", 0.2282, 0.5329, 0.4], ["C", "2i", 0.2776, 0.2757, 0.0828], ["C", "2i", 0.2795, 0.809, 0.3671], ["C", "2i", 0.3129, 0.2355, 0.3175], ["C", "2i", 0.314, 0.6521, 0.5238], ["C", "2i", 0.3244, 0.4382, 0.6871], ["C", "2i", 0.3381, 0.7905, 0.5071], ["C", "2i", 0.3511, 0.2205, 0.6961], ["C", "2i", 0.3794, 0.2898, 0.2294], ["C", "2i", 0.4189, 0.3699, 0.7101], ["Sb", "2i", 0.4093, 0.7818, 0.9279], ["P", "2i", 0.4068, 0.6316, 0.7052], ["H", "2i", 0.0311, 0.8549, 0.3934], ["H", "2i", 0.0333, 0.1978, 0.9118], ["H", "2i", 0.0852, 0.8983, 0.9321], ["H", "2i", 0.0952, 0.128, 0.3286], ["H", "2i", 0.0873, 0.4088, 0.6318], ["H", "2i", 0.1036, 0.4599, 0.1651], ["H", "2i", 0.1385, 0.0238, 0.6504], ["H", "2i", 0.1528, 0.7056, 0.1352], ["H", "2i", 0.2079, 0.4253, 0.4119], ["H", "2i", 0.3003, 0.9166, 0.3536], ["H", "2i", 0.3276, 0.3191, 0.0134], ["H", "2i", 0.3909, 0.2459, 0.4311], ["H", "2i", 0.4039, 0.883, 0.603], ["H", "2i", 0.4246, 0.1676, 0.7135], ["H", "2i", 0.4552, 0.5678, 0.2608], ["Cl", "2i", 0.1829, 0.7915, 0.7407], ["Cl", "2i", 0.2323, 0.5548, 0.9523], ["Cl", "2i", 0.3953, 0.9666, 0.1217]], "relaxed_in": "r²SCAN+rVV10", "before_relaxation": {"source": "a measured one from the Crystallography Open Database", "space_group": "P-1", "cell": {"a": 10.537, "b": 10.563, "c": 10.658, "alpha": 92.92, "beta": 115.78, "gamma": 113.99}, "sites": [["C", "2i", 0.0508, 0.1626, 0.1061], ["C", "2i", 0.1012, 0.214, 0.6379], ["C", "2i", 0.1174, 0.2138, 0.0211], ["C", "2i", 0.1479, 0.1761, 0.2493], ["C", "2i", 0.1665, 0.3609, 0.654], ["C", "2i", 0.1766, 0.5601, 0.271], ["C", "2i", 0.1941, 0.1464, 0.6587], ["C", "2i", 0.2034, 0.6952, 0.2556], ["C", "2i", 0.2338, 0.5383, 0.4081], ["C", "2i", 0.282, 0.2778, 0.0786], ["C", "2i", 0.2861, 0.8113, 0.3766], ["C", "2i", 0.3128, 0.2397, 0.3087], ["C", "2i", 0.3185, 0.6548, 0.5305], ["C", "2i", 0.3259, 0.4409, 0.6898], ["C", "2i", 0.3429, 0.7918, 0.514], ["C", "2i", 0.352, 0.2248, 0.6939], ["C", "2i", 0.3808, 0.2916, 0.2232], ["C", "2i", 0.4196, 0.3731, 0.7101], ["Sb", "2i", 0.4058, 0.7835, 0.929], ["P", "2i", 0.4067, 0.6332, 0.7104], ["H", "2i", 0.0079, 0.8407, 0.3874], ["H", "2i", 0.0502, 0.2051, 0.9226], ["H", "2i", 0.0622, 0.8819, 0.9342], ["H", "2i", 0.1015, 0.1415, 0.3077], ["H", "2i", 0.1026, 0.4071, 0.6406], ["H", "2i", 0.1186, 0.4808, 0.1874], ["H", "2i", 0.1489, 0.0457, 0.6486], ["H", "2i", 0.1651, 0.7093, 0.1615], ["H", "2i", 0.2152, 0.4446, 0.4184], ["H", "2i", 0.3038, 0.9046, 0.3652], ["H", "2i", 0.3273, 0.3122, 0.0195], ["H", "2i", 0.3792, 0.2479, 0.4073], ["H", "2i", 0.3983, 0.8712, 0.5969], ["H", "2i", 0.4151, 0.1778, 0.7072], ["H", "2i", 0.4715, 0.5727, 0.2653], ["Cl", "2i", 0.1867, 0.7961, 0.744], ["Cl", "2i", 0.2337, 0.5642, 0.9534], ["Cl", "2i", 0.3944, 0.9613, 0.1177]]}}, "measured": ["Measured at 173 K: a = 10.537 Å, b = 10.563 Å, c = 10.658 Å, α = 92.92°, β = 115.78° and γ = 113.99° (Chitnis et al., Inorganic chemistry, 2014; COD 4338241). The relaxed volume is 3.1% smaller. In the measured cell, the relaxed fractional coordinates put every atom but H within 0.14 Å of its measured place, and every H within 0.29 Å. A measured place of H is often rough, above all where it was found with X-rays, which hardly see H and put it too near the atom that it is bonded to."], "notes_on_the_results": {"notes": ["DFT reaches this structure both by itself and after a learned potential has taken the relaxation's first steps. No distortion of lower symmetry was looked for, except any that an order of spins or orbitals brings, so the crystal may be unstable against one.", "Through its 4 Cl, Sb shares an edge with 1 Sb. Through its 3 C, P shares no corner.", "The strongest bonds, judged by their lengths, form separate C₃₆Sb₂P₂H₃₀Cl₆ groups, and the shortest contact between those is H–H at 2.42 Å. Between atoms other than H it is C–C at 3.39 Å.", "The formation energy is relative to graphite, rhombohedral Sb, black P (measured enthalpies usually start from red P or else from white P, which lies higher), H₂ molecules and Cl₂ molecules.", "No moments survive from a start with parallel spins.", "The band gap is indirect, from a point near k = (0.2, 0.12, −0.19) to the zone-boundary point k = (0, 0, 0.5). The least direct gap lies at a point near k = (0.14, 0.03, −0.4). Here k is in the reciprocal axes of the conventional cell."]}, "run_times": {"relaxation_and_ground_state": ["The learned potential PET-MAD, first guess at the structure, which DFT may not use (76 atoms): 51 s on 4 vCPUs (AMD EPYC).", "r²SCAN+rVV10 single point, 3 runs (76 atoms): from 10 s to 21 s (both of those: 12 k-points, spin-polarised) on 16 vCPUs, summing to 43 s.", "r²SCAN+rVV10 relaxation, 3 runs (76 atoms): from 19 s (48 k-points, 2 steps) to 25 s (12 k-points, 13 steps) on 16 vCPUs (AMD EPYC), summing to 67 s.", "r²SCAN+rVV10 single point with band energies, 3 runs (76 atoms, 12 k-points): from 10 s (bands at 15 k-points) to 21 s (bands at 38 k-points) on 16 vCPUs, summing to 50 s.", "r²SCAN+rVV10+SOC single point with band energies (76 atoms, 8 k-points, bands at 14 k-points): 21 s on 16 vCPUs (AMD EPYC).", "Together these used 52 vCPU-minutes."]}}